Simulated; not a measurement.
{"formula": "Ba4Sb6O19", "space_group": "I23", "property": "doping limits", "method": {"name": "r²SCAN supercells of the charged native defects, at one k-point, corrected for their size, and set against HSE06's band edges", "program": "VASP 6.6.1, with our DFT code for the band edges and the permittivity, and pydefect 0.10.1 for the correction", "known_error": "Where two crystals' limits differed by 0.75 eV or more, the one with the lower value had reached the higher measured carrier density in 26 of 26 p-type pairs, mostly against three oxides, and 36 of 47 n-type ones, and in wide gaps the limits can be too hopeful by 0.7 eV or more."}, "notes": ["A limit is the Fermi level at which the first of these native defects costs nothing, and says nothing of whether a dopant dissolves or is shallow.", "The remaining notes are on the crystal's structure and ground state.", "The gap in r²SCAN is typically 20 to 30% too narrow, by our tests."], "caution": "Some of these results are doubtful; see the notes after them.", "structure": {"cell": {"a": 9.558}, "sites": [["Ba", "8c", 0.1518, 0.1518, 0.1518], ["Sb", "12e", 0.1596, 0.5, 0], ["O", "2a", 0, 0, 0], ["O", "12d", 0.363, 0, 0], ["O", "24f", 0.0179, 0.2907, 0.6575]], "relaxed_in": "r²SCAN", "starting_structure": "a calculated one from the Alexandria database"}, "values": {"host_band_gap_eV": 2.78, "p_type_limit_above_valence_band_eV": 1.02, "n_type_limit_below_conduction_band_eV": -1.24, "growth_for_these_limits": "the best for each doping"}, "ground_state": {"method": "r²SCAN", "program": "our DFT code", "energy_above_hull_meV_per_atom": 0, "magnetic_order": "none"}, "notes_on_the_results": {"notes": ["The limits are from vacancies of Ba, Sb and O; interstitial Ba, Sb and O; the antisites O on Ba, O on Sb, Ba on O, Sb on O and Sb on Ba. Net charges are in brackets, with any spin. With its electrons paired, each is taken at its usual charges, or, if it has none, at growing charges of both signs, up to one that is too great for it, and beyond 4 only as far as its ions' full charges lead. Unpaired electrons are tried where one of those states has a level for them. A listed state needn't be the defect's stable one anywhere in the gap, and at a high charge may include carriers that the host traps beside it. The supercell has 58 atoms, and its images lie 9.6 Å apart. There, at one k-point, VASP relaxed 100 defect structures with PBEsol, and then, with r²SCAN, each defect's best at each charge that it held. A relaxation stops, often at its first step in the second functional, once it is predicted to gain under 4 meV more in the first or 8 meV in the second, and that gain is counted. One that runs out of steps may have up to 50 meV left. The size correction (after Kumagai and Oba) uses a static permittivity of 10.2.", "Aligned by the mean electrostatic potential, HSE06's valence-band top lies 0.72 eV below r²SCAN's, and its conduction-band bottom 0.32 eV above r²SCAN's, whose gap is 1.74 eV with the supercell's settings. These values leave out spin–orbit coupling, which narrows the ground state's gap by 0.02 eV. The chemical potentials are bounded by the crystal's competing phases, calculated in our DFT code with r²SCAN at 0 K, and by O₂ at 1000 K and 1 bar, with free energies from CODATA and the NIST-JANAF tables. Any lower form of its own formula is ignored.", "p-type limit: 1.02 eV, counted from the valence-band top into the gap. With the Fermi level there, the O vacancy (2+) costs nothing. This is in the growth that favours p-type doping most, with chemical potentials, counted from the elements at 0 K, of −5.09 eV for Ba, −3.50 eV for Sb and −1.10 eV for O, in equilibrium with O₂ gas at 1000 K and 1 bar and solid Ba₄Sb₂O₉ (structure by analogy).", "In that growth, with the Fermi level at the valence-band top, the formation energies, in the order in which the donors would pin it, are −2.03 eV for the O vacancy (2+), −1.07 eV for interstitial Ba (2+), −1.23 eV for Ba on O (4+), 0.12 eV for interstitial Sb (3+), 1.83 eV for Sb on O (5+), 2.05 eV for Sb on O (4+, spin 1/2), 2.43 eV for Sb on O (3+), 1.67 eV for Ba on O (2+), 2.54 eV for Sb on Ba (3+), 1.55 eV for Sb on Ba (+), 4.25 eV for Sb on O (2+, spin 1/2), 3.62 eV for Ba on O (+, spin 1/2) and 6.24 eV for Sb on O (+). For O on Ba (+) there is only a rough estimate from PBEsol, by which it would pin the Fermi level later. Around the O vacancy (2+), its 4 nearest Ba (at first 2.51 Å away) move about 0.4 Å outwards.", "n-type limit: −1.24 eV, counted from the conduction-band bottom into the gap, and so inside the band. Only with the Fermi level there would the Ba vacancy (2−) and the Sb vacancy (5−) cost nothing. This is in the growth that favours n-type doping most, with chemical potentials, counted from the elements at 0 K, of −4.03 eV for Ba, −0.67 eV for Sb and −2.22 eV for O, in equilibrium with solid Ba₂Sb₂O₅ from the Materials Project.", "In that growth, with the Fermi level at the conduction-band bottom, the formation energies, in the order in which the acceptors would pin it, are 2.47 eV for the Ba vacancy (2−), 6.18 eV for the Sb vacancy (5−), 3.52 eV for interstitial O (2−), 9.81 eV for O on Sb (5−), 4.45 eV for O on Ba (2−), 9.11 eV for O on Sb (4−, spin 1/2), 7.48 eV for Sb on O (3−), 9.25 eV for O on Sb (3−), 6.31 eV for Sb on O (2−, spin 1/2), 3.21 eV for the Ba vacancy (−, spin 1/2), 4.20 eV for interstitial O (−, spin 1/2), 4.98 eV for O on Ba (−, spin 1/2), 10.21 eV for O on Sb (2−, spin 1/2), 5.25 eV for Sb on O (−) and 12.72 eV for O on Sb (−). Around the Ba vacancy (2−), its 7 nearest O (at first 2.51 to 2.88 Å away) move by up to 0.5 Å outwards.", "HSE06 often falls short in a gap this wide. DD-RSH-CAM, a hybrid whose exact exchange follows the crystal's screening in r²SCAN, puts the band edges 4.3 eV apart, by our DFT code and without spin–orbit coupling. In oxides that is often 0.5 eV or more too wide. With its edges in place of HSE06's, the same defects would give a p-type limit of 2.01 eV and an n-type limit of −0.73 eV. In our tests on four oxides and nitrides, published n-type limits lay within about 0.2 eV of DD-RSH-CAM's, and three p-type ones between the two hybrids'.", "Interstitial Sb (5+), interstitial Sb (4+), O on Ba (2+), O on Sb (+), Sb on O (7+), Sb on O (6+), Sb on Ba (2+) and the Sb vacancy (4−) are left out, since each doesn't hold that charge here, and takes electrons from the valence band or from distant atoms. O on Ba (4−), O on Ba (3−), O on Sb (7−), O on Sb (6−), Ba on O (2−) and Ba on O (−) are left out, since each doesn't hold that charge here, and gives electrons to the conduction band or to distant atoms. One of the runs for each of Sb on O (3+) and Sb on O (5+) gave no usable energy, so a cheaper form may have been missed. Far inside a band, a charge state that wasn't calculated can form first, so the true limit may lie less far inside."]}, "run_times": {"this_property": ["Our DFT code, HSE06 single point (29 atoms, 3×3×3 k-mesh): 60 s on 16 vCPUs (Intel Xeon).", "Our DFT code, r²SCAN single point with band energies (29 atoms, 4×4×4 k-mesh, bands at 4 k-points): 27 s on 4 vCPUs (Intel Xeon).", "Our DFT code, r²SCAN DFPT Γ-point phonons, permittivity and Born charges with their ground state (29 atoms, 32 k-points, 32-point k-mesh for the field's response in a reduced basis): 14 min on 16 vCPUs (Intel Xeon).", "pydefect, finite-size charge corrections, 126 runs: 2 to 5 s each on 4 vCPUs (AMD EPYC), summing to 5.4 min.", "Our DFT code, r²SCAN DFPT permittivity and Born charges with their ground state (29 atoms, 32 k-points, 32-point k-mesh for the field's response in a reduced basis): 3.5 min on 16 vCPUs (Intel Xeon).", "Our DFT code, RPA@r²SCAN dielectric matrix at one q-point with its ground state (29 atoms, 1 k-point, 1,821 empty bands, 150 eV screening cutoff): 56 s on 16 vCPUs (Intel Xeon).", "Our DFT code, DD-RSH-CAM single point (29 atoms, 3×3×3 k-mesh): 71 s on 16 vCPUs (Intel Xeon).", "Its runs, timed or not, include those on the perfect crystal, and any on an element, but not those behind its hull of competing phases."]}}